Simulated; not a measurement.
{"formula": "Cs2K3TlBr6", "space_group": "C2/m", "property": "refractive index and optical absorption", "method": {"name": "r²SCAN with spin–orbit coupling, by independent particles, with the shift that would give HSE06's gap without the coupling, and without excitons, local fields or phonons", "program": "dft", "known_error": "In our tests it missed 15 measured gaps of compounds of Tl, Pb or Bi by 0.4 eV on average, mostly too low, and eight refractive indices were 4% too high."}, "notes": ["Each transition is smeared by 0.1 eV, which limits how well an onset is placed.", "In our tests on five halides of Tl or Pb, HSE06's gap with the coupling was 0.4 to 1.0 eV narrower than the measured one.", "The remaining notes are on the crystal's structure and ground state.", "Without spin–orbit coupling, the gap in r²SCAN+rVV10 of a halide of Tl or Pb is typically about 10% too narrow.", "With spin–orbit coupling a gap in r²SCAN+rVV10 is usually too narrow, so it needn't be nearer the real one than the gap without."], "values": {"refractive_index_at_long_wavelengths": 1.72, "electronic_permittivity": 2.94, "refractive_index_at_589_nm": 1.75, "refractive_index_at_589_nm_by_polarisation": {"at 47° from c": 1.75, "along b": 1.75, "at 33° from a": 1.77}, "birefringence_at_long_wavelengths": 0.015, "birefringence_at_589_nm": 0.018, "abbe_number": 25, "onset_of_direct_absorption_at_1_per_μm_eV": 4.45, "onset_above_band_gap_eV": 0.01, "onset_of_direct_absorption_at_10_per_μm_eV": 4.64, "direct_absorption_at_589_nm_per_μm": 0, "efficiency_of_an_ideal_solar_cell_0.5_μm_thick_by_direct_absorption_percent": 0.0}, "structure": {"cell": {"a": 20.991, "b": 4.751, "c": 9.673, "beta": 104.55}, "sites": [["Cs", "4i", 0.3346, 0, 0.1688], ["K", "2a", 0, 0, 0], ["K", "4i", 0.3328, 0, 0.6635], ["Tl", "2c", 0, 0, 0.5], ["Br", "4i", 0.1599, 0, 0.1011], ["Br", "4i", 0.1668, 0, 0.5639], ["Br", "4i", 0.4931, 0, 0.7474]], "relaxed_in": "r²SCAN+rVV10", "starting_structure": "a calculated one from the Alexandria database"}, "ground_state": {"method": "r²SCAN+rVV10", "program": "dft", "energy_above_hull_meV_per_atom": 32, "magnetic_order": "none"}, "notes_on_the_results": {"notes": ["Every transition is moved up by 0.48 eV, which without the coupling would make the least direct gap 4.84 eV, as in HSE06. The coupling narrows r²SCAN's least direct gap by 0.39 eV, to 3.97 eV, which the shift makes 4.45 eV. It narrows r²SCAN's band gap by 0.32 eV, and the same change turns the 4.76 eV in HSE06 into 4.44 eV.", "All polarisations reach 1 per μm together, at 4.45 eV.", "Up to 11 eV, the mean ε₂, smoothed by 0.1 eV, has peaks of 1.6 at 4.8 eV, 2.3 at 5.5 eV, 3.1 at 8.6 eV and 3.4 at 9.5 eV.", "Without the coupling, by the same functional and shift, absorption would reach 1 per μm at 4.84 eV, which is 0.08 eV above its band gap of 4.76 eV; the spread between polarisations would be 0.24 eV; the index at 589 nm would be 1.74; the Abbe number would be 27.7; a film's efficiency would be 0.0%."]}, "run_times": {"this_property": ["r²SCAN single point, 2 runs (12 atoms): 9 s (24 k-points) and 22 s (96 k-points) on 4 vCPUs (Intel Xeon).", "r²SCAN single point with band energies, 2 runs (12 atoms, 24 k-points): 8 s (bands at 48 k-points) and 23 s (bands at 76 k-points) on 16 vCPUs (Intel Xeon).", "HSE06 single point with band energies (12 atoms, 15 k-points, bands at 6 k-points): 19 s on 16 vCPUs (Intel Xeon).", "r²SCAN+SOC single point with band energies (12 atoms, 24 k-points, with a search for the band edges over many further k-points): 13 s on 16 vCPUs (Intel Xeon).", "r²SCAN+SOC single point with independent-particle optics (12 atoms, 80 k-points, 640-point k-mesh for the optics, 258 bands): 11 min on 16 vCPUs (Intel Xeon).", "r²SCAN single point with independent-particle optics (12 atoms, 80 k-points, 640-point k-mesh for the optics, 129 bands): 69 s on 16 vCPUs (Intel Xeon).", "r²SCAN single point with independent-particle optics (12 atoms, 36 k-points, 129 bands, k·p interpolation between the k-points): 51 s on 4 vCPUs (Intel Xeon).", "Together these used 3.7 vCPU-hours."]}}